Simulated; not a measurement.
{"formula": "Ca6Cu2Ag", "space_group": "Immm", "property": "plasma frequency and Fermi velocity", "method": {"name": "r²SCAN", "program": "The DFT code and BoltzTraP2 26.3.1", "known_error": "In our tests on 28 metals, its plasma frequencies missed the measured ones by 13% in the median and were mostly too high, most of all in the magnets Fe and FeSn, at 1.7 and 2.6 times the measured."}, "notes": ["BoltzTraP2 interpolated the bands from 3736 irreducible k-points. The sums over the Fermi surface are at 300 K, without spin–orbit coupling. The plasma frequency is Drude's, unscreened. All electrons are taken to have one mean free path λ, which isn't calculated. Correlations that make electrons heavier are left out."], "structure": {"cell": {"a": 9.819, "b": 10.069, "c": 10.74}, "sites": [["Ca", "8l", 0, 0.3038, 0.2321], ["Ca", "8m", 0.1979, 0, 0.1753], ["Ca", "8n", 0.2842, 0.318, 0], ["Cu", "4g", 0, 0.1245, 0], ["Cu", "4i", 0, 0, 0.3872], ["Ag", "2b", 0, 0.5, 0.5], ["Ag", "2d", 0.5, 0, 0.5]], "relaxed_in": "r²SCAN", "starting_structure": "a calculated one from the Alexandria database"}, "values": {"plasma_frequency_eV": 2.52, "rms_fermi_velocity_1e5_m_per_s": 3.09, "resistivity_times_mean_free_path_1e-16_ohm_m2": 26.2, "lowest_plasma_frequency_eV": 2.4, "highest_plasma_frequency_eV": 2.62, "resistivity_times_mean_free_path_along_best_axis_1e-16_ohm_m2": 24.4, "resistivity_times_mean_free_path_along_worst_axis_1e-16_ohm_m2": 28.8}, "ground_state": {"method": "r²SCAN", "program": "dft", "energy_above_hull_meV_per_atom": 44, "magnetic_order": "none"}, "notes_on_the_results": {"notes": ["The plasma frequency is 2.62 eV along b, 2.53 along c and 2.40 along a, with a root mean square of 2.52. On their own k-mesh, these sums have 0.75 states per eV and atom at the Fermi level.", "The resistivity times λ is 24.4 × 10⁻¹⁶ Ω m² along b, 25.7 along c and 28.8 along a, with a harmonic mean of 26.2."]}, "run_times": {"this_property": ["r²SCAN single point with band energies, 16 runs (18 atoms, 96 k-points): from 14 s (bands at 74 k-points) to 2.8 min (bands at 747 k-points) on 16 vCPUs, summing to 15 min.", "BoltzTraP2, band interpolation and Boltzmann transport, 5 runs (18 atoms, 12 bands): from 3 s (38 irreducible k-points) to 16 s (1,245 irreducible k-points) on 4 vCPUs (AMD EPYC), summing to 31 s.", "BoltzTraP2, band interpolation and Boltzmann transport (18 atoms, 12 bands, 3,736 irreducible k-points): 76 s on 32 vCPUs (AMD EPYC).", "Together these used 4.8 vCPU-hours."]}}